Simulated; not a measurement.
{"formula": "KNaPb2Cl6", "space_group": "R3", "property": "refractive index and optical absorption", "method": {"name": "r²SCAN+rVV10 by independent particles, moved to HSE06's gap, without excitons, local fields, phonons or spin–orbit coupling", "program": "dft", "known_error": "In our tests on 54 crystals with direct gaps over 1.2 eV, it missed the refractive index measured below the gap by 3% on average, while Abbe numbers were about a quarter too high, and absorption near the edge was often only half the measured."}, "notes": ["The onsets share the error of HSE06's gap. In our tests on 56 compounds of Tl, Pb or Bi, HSE06 without spin–orbit coupling missed the measured gap by 0.5 eV on average, and was usually too wide.", "If this is a halide perovskite, its gap with the coupling is far too narrow: in our tests by 0.5 eV with germanium, and in static cubic cells by 1.1 to 2.1 with tin and 1.5 with lead.", "Coordinates of k are in the reciprocal axes of the conventional cell.", "The remaining notes are on the crystal's structure and ground state.", "Without spin–orbit coupling, the gap in r²SCAN+rVV10 of a halide of Tl or Pb is typically about 10% too narrow.", "With spin–orbit coupling a gap in r²SCAN+rVV10 is usually too narrow, so it needn't be nearer the real one than the gap without."], "caution": "Some of these results are doubtful; see the notes after them.", "values": {"refractive_index_at_long_wavelengths": 1.86, "electronic_permittivity": 3.48, "refractive_index_at_589_nm": 1.92, "refractive_index_at_589_nm_by_polarisation": {"across c": 1.93, "along c": 1.91}, "birefringence_at_long_wavelengths": 0.016, "birefringence_at_589_nm": 0.017, "abbe_number": 20, "onset_of_direct_absorption_at_1_per_μm_eV": 4.35, "onset_above_band_gap_eV": 0.1, "onset_of_direct_absorption_at_10_per_μm_eV": 4.57, "direct_absorption_at_589_nm_per_μm": 0, "efficiency_of_an_ideal_solar_cell_0.5_μm_thick_by_direct_absorption_percent": 0.0}, "structure": {"cell": {"a": 7.417, "c": 19.054}, "sites": [["K", "3a", 0, 0, 0], ["Na", "3a", 0, 0, 0.4883], ["Pb", "3a", 0, 0, 0.2836], ["Pb", "3a", 0, 0, 0.7908], ["Cl", "9b", -0.011, 0.3007, 0.8849], ["Cl", "9b", 0.037, 0.6374, 0.0529]], "relaxed_in": "r²SCAN+rVV10", "starting_structure": "a calculated one from the Alexandria database"}, "ground_state": {"method": "r²SCAN+rVV10", "program": "dft", "energy_above_hull_meV_per_atom": 61, "magnetic_order": "none"}, "notes_on_the_results": {"notes": ["Every transition is moved up by 0.47 eV, which makes the least direct gap 4.35 eV, as in HSE06. The band gap in HSE06 is 4.26 eV, and without phonons nothing is absorbed between the two.", "The transition across r²SCAN+rVV10's least direct gap, at a point near k = (0.07, −0.03, 0.11), is allowed: its Kane energy 2|p|²/m is 1.84 eV, as a mean over polarisations (2.4 across c and 0.73 along c). Another strong transition lies only 0.08 eV higher, and isn't counted.", "Up to 11 eV, the mean ε₂, smoothed by 0.1 eV, has peaks of 4.1 at 5.2 eV and 5.8 at 6.2 eV.", "Spin–orbit coupling, which is left out, narrows the least direct gap by 1.14 eV, and may move the onsets by as much. A solar cell's efficiency could be far from this one."]}, "run_times": {"this_property": ["HSE06 single point with band energies (10 atoms, 16 k-points, bands at 2 k-points): 28 s on 16 vCPUs (Intel Xeon).", "r²SCAN+rVV10 single point with independent-particle optics (10 atoms, 4×4×4 k-mesh, 98 bands, k·p interpolation between the k-points): 74 s on 4 vCPUs (Intel Xeon).", "r²SCAN+rVV10 single point with independent-particle optics (10 atoms, 4×4×4 k-mesh, 1 k-point for the optics, 26 empty bands): 54 s on 4 vCPUs (Intel Xeon).", "Together these used 16 vCPU-minutes."]}}